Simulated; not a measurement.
{"formula": "Li2Pb3HfS6", "space_group": "C2/m", "property": "spin–orbit splittings at the band edges", "method": {"name": "r²SCAN with spin–orbit coupling", "program": "dft", "known_error": "In our tests on 11 semiconductors with no atom heavier than tellurium, r²SCAN's split-off energies were typically 5% under the measured ones (in Carrier and Wei, arXiv:cond-mat/0403409), while its gaps are usually too narrow, and its spin splittings have had only one test against measurement (Sakano et al., arXiv:1205.3005)."}, "notes": ["The bands, and so the gap, were made self-consistent with spin–orbit coupling, with no atom moved.", "The crystal has an inversion, which with time reversal keeps every level twofold, so no band's spins are split.", "Coordinates of k are in the reciprocal axes of the conventional cell.", "The remaining notes are on the crystal's structure and ground state.", "Without spin–orbit coupling, the gap in r²SCAN of a compound of Pb, Bi or Po can be far wider than the real one, as it is in PbTe and Bi₂Te₃.", "With spin–orbit coupling a gap in r²SCAN is usually too narrow, so it needn't be nearer the real one than the gap without."], "values": {"r²SCAN_gap_without_the_coupling_eV": 1.62, "r²SCAN_gap_with_the_coupling_eV": 1.32, "valence_top_at": "zone-boundary point k = (0, 0, 0.5)", "conduction_bottom_at": "zone-boundary point k = (0, 1, 0.5)", "valence_spin_splitting_meV": 0, "valence_spin_splitting_coefficient_α_eV_Å": 0, "conduction_spin_splitting_meV": 0, "conduction_spin_splitting_coefficient_α_eV_Å": 0}, "structure": {"cell": {"a": 6.865, "b": 11.946, "c": 6.944, "beta": 107.63}, "sites": [["Li", "4g", 0, 0.1844, 0], ["Pb", "2c", 0, 0, 0.5], ["Pb", "4h", 0, 0.3328, 0.5], ["Hf", "2b", 0, 0.5, 0], ["S", "4i", 0.2724, 0, 0.2371], ["S", "8j", 0.2306, 0.3465, 0.2079]], "relaxed_in": "r²SCAN", "starting_structure": "a calculated one from the Alexandria database"}, "ground_state": {"method": "r²SCAN", "program": "dft", "energy_above_hull_meV_per_atom": 60, "magnetic_order": "none"}, "notes_on_the_results": {"notes": ["Without the coupling, neither edge is a threefold level that lies clear of the other bands, so no split-off energy is given."]}, "run_times": {"this_property": ["r²SCAN+SOC single point with band energies (12 atoms, 36 k-points, with a search for the band edges over many further k-points): 15 s on 16 vCPUs (Intel Xeon)."]}}